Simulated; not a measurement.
{"fragment": "chd", "formula": "C6H8", "covered_by": "PF3*, 4 in the cell, or 3.6 a nm²", "abbreviations": {"chd": "1,3-cyclohexadiene, C6H8"}, "face": "Mo(110)", "about": "Part of a network of reactions for the thermal atomic layer deposition of Mo on itself. The slab was cut from the crystal at rev-vdW-DF2's lattice (a = 3.149 Å), and is 6.7 Å thick, with its lowest 50% of atoms held. In rev-vdW-DF2's tests of this slab with Cl, CO and an adatom, a finer k-mesh than the energies' moved an energy of adsorption by up to 0.03 eV (1.5%), a wider cell (where the site was the same) by 0.02 eV (0.8%), and more held layers by 0.02 eV (0.9%), where the percentages are of those energies' mean size. ", "method": "Plane-wave PAW DFT in our DFT code. rev-vdW-DF2 made the structures and vibrations, from starts that learned potentials proposed, and r²SCAN+rVV10, optB88-vdW and RPBE are single points on those structures. optB88-vdW is close kin to rev-vdW-DF2, so their agreement shows little. RPBE has no dispersion, so it binds large fragments too weakly, to the slab and to each other. A star marks what is adsorbed. Energies are electronic, with no zero-point energy unless they say so. PET-MAD ran with D3 dispersion. The slab is Mo64, with its lowest 32 atoms held, in a cell of 1.12 nm² by 25 Å, with a dipole correction. Its k-mesh is 2×2 shifted for structures and 3×3 for energies, which are extrapolated from a Gaussian smearing of 0.2 eV. Each energy had a search for lower electronic states. rev-vdW-DF2's also tested for a magnet, and the other methods have spin only where it found one. In a bond or a structure the slab's atoms are marked (s) and the layer's (l), and z is from the slab's highest atom under the layer alone. Atoms count as bonded within 1.22 times the sum of their covalent radii plus 0.1 Å, and hollows of different stacking aren't told apart. Wavenumbers are with the slab held still, so by the reduced mass the stretch of a bond to one of its atoms is too low, by up to about half where that atom is much the lighter. The layer is held still too, so the stretch of a heavy atom's bond to one of its light atoms can be several times too low. The layer's copies are spectators, and whatever the equation names is added to them. Every structure has that same count, which stay whole on the slab but are arranged anew, and its energy is taken against the layer alone, as its own search arranged it, which needn't be the lowest way. What is added can squeeze the spectators into the rest of a small cell, which can cost more than on a wide face at this coverage. Only a metal atom that is added, bare or in a complex, may bond to spectators, and not if one of its ligands is their like. Any other bond to one counts as another species, and so as another step. Whether such a layer would form, or last at a process's temperature, isn't tested here.", "the_layer_alone_in_rev-vdW-DF2": {"copies_by_their_bonds": {"P to 2 Mo": 4}}, "known_errors": ["Against 9 binding energies of H, O and small molecules on Ru, Rh and Ir, derived from measurements, the mean absolute error was 0.33 eV (29% of the mean size) in rev-vdW-DF2, 0.49 (43%) in r²SCAN+rVV10, 0.33 (29%) in optB88-vdW and 0.29 (25%) in RPBE. In rev-vdW-DF2, all of them were too strong. RPBE's error is mostly that of NH₃ and two alkanes, which it binds too weakly or not at all. In rev-vdW-DF2, 7 differences between them of over 0.2 eV (0.61 on average) were 25% off, and 100% had the right sign. So rev-vdW-DF2 missed our pass mark (0.2 eV and 25%, with differences under 50% off and 85% right in sign). Trends between faces are barely tested. No measured case had a halogen, a precursor or a large ligand, or was on Mo or a compound.", "That check is of clean faces. Among spectators only two values were checked, water's binding among O on Ru and CO's barrier to burning among O on Rh (with 0.44 of a layer, against the measured 0.5), and the mean absolute error was 0.18 eV (20% of the mean size) in rev-vdW-DF2, 0.33 (37%) in r²SCAN+rVV10, 0.18 (21%) in optB88-vdW and 0.27 (30%) in RPBE. These are too few for a pass.", "A lower arrangement may exist. A fragment that is no step's reactant has seldom had such a start.", "Of 161 random states and tops on covered faces, a search twice as long from another seed found one lower by over 0.1 eV for 29 (18%), by 1.12 eV at most, and only a higher one for 25. It found one for 1 of the 2 that had none.", "In 14 random cases with no spin in the narrower cells, VASP's r²SCAN+rVV10 gave the saddles' heights over their two ends within 0.008 eV of this program's on average (1.0% of their mean size), and 0.04 eV at worst."], "search": "The learned potential PET-MAD relaxed 72 starts, and then 32 changes to the lowest. Some were set aside, as it broke up (4 starts). Another learned potential relaxed the lowest again. DFT relaxed 5 of the proposed structures.", "reaction": "chd(g) → chd*", "its_energy_eV": {"covered": {"rev-vdW-DF2": -2.68, "r²SCAN+rVV10": -3.01, "optB88-vdW": -2.57, "RPBE": -0.6, "range": "2.41 eV, 109% of their mean size (0.44 eV without RPBE)", "signs": "agree"}, "clean": {"rev-vdW-DF2": -2.67, "r²SCAN+rVV10": -3.04, "optB88-vdW": -2.45, "RPBE": -1.0}}, "rise_from_the_clean_face_eV": {"rev-vdW-DF2": -0.01, "r²SCAN+rVV10": 0.03, "optB88-vdW": -0.13, "RPBE": 0.4, "range": "0.53 eV, 372% of their mean size (0.16 eV without RPBE)", "signs": "differ, but only by RPBE's"}, "in_rev-vdW-DF2": {"bonded": "C to 1 Mo (×2); C to 2 Mo (×2); C to 3 Mo; H to 1 Mo (×2)", "bonded_on_the_clean_face": "C to 2 Mo (×2); C to 1 Mo (×2); H to 1 Mo (×2); C to 3 Mo", "bonds_to_the_slab_Å": {"C1–Mo(s)": [2.19], "C3–Mo(s)": [2.23, 2.63], "C5–Mo(s)": [2.42, 2.48, 2.51], "H6–Mo(s)": [2.11], "C7–Mo(s)": [2.59], "H9–Mo(s)": [2.02], "C13–Mo(s)": [2.39, 2.56]}, "own_bonds_Å": {"C1–C3": 1.44, "C3–C5": 1.48, "C5–C7": 1.52, "C7–H9": 1.16, "C7–C10": 1.52, "C1–C13": 1.48, "C10–C13": 1.54}, "bader_charge_e": -0.75, "bader_charges_e": {"C1": -0.2, "C3": -0.24, "C5": -0.33, "C7": -0.01, "C10": 0.06, "C13": -0.3}, "work_function_eV": {"the_layer_alone": 5.43, "with_it": 5.1}, "wavenumbers_cm-1": "103 143 174 209 269 308 353 416 495 516 589 698 756 780 796 818 877 910 945 970 1026 1032 1070 1105 1148 1169 1203 1209 1271 1277 1312 1336 1430 1539 2329 2660 2915 2921 2923 2958 3068 3076", "to_the_nearest_spectators_Å": ["H2–F(l) 2.21", "H11–F(l) 2.24", "H4–F(l) 2.32"], "structure_Å": "C1 0.00 0.00 2.15; H2 -1.01 -0.04 2.55; C3 0.69 1.25 1.98; H4 0.22 2.20 2.28; C5 2.16 1.24 1.79; H6 2.54 2.28 1.97; C7 2.99 0.21 2.53; H8 3.56 0.69 3.35; H9 3.87 -0.23 1.93; C10 2.14 -0.96 3.01; H11 2.75 -1.87 3.07; H12 1.78 -0.76 4.03; C13 0.89 -1.17 2.12; H14 0.36 -2.10 2.37; Mo(s) 0.72 0.08 0.09; Mo(s) -0.20 2.69 -0.03; Mo(s) 2.55 2.69 -0.10; Mo(s) 3.47 0.15 -0.01; Mo(s) 1.66 -2.43 0.02; F(l) -2.78 -1.24 3.12; F(l) 4.07 -3.67 2.85; F(l) -1.87 2.05 3.29"}, "run_times": ["a search for a fragment's layers with the learned potential PET-MAD (100 atoms): 1,724 s on 16 vCPUs (AMD EPYC).", "anneals by molecular dynamics, and relaxations with a learned potential, and not DFT (80 atoms): 136 s on one shared H100.", "relaxations with a learned potential, and not DFT, 2 runs (80 to 94 atoms): 2 s each on one shared H100.", "rev-vdW-DF2 relaxation of a slab in our DFT code, 9 runs (80 to 94 atoms): 115 to 619 s each on 16 vCPUs (AMD EPYC, Intel Xeon).", "rev-vdW-DF2 single point on a slab in our DFT code, with a search for lower electronic states, 4 runs (80 to 94 atoms): 33 to 426 s each on 16 vCPUs (AMD EPYC).", "a search for a fragment's poses with the learned potential PET-MAD (78 atoms): 209 s on 16 vCPUs (AMD EPYC).", "a search for a fragment's poses among spectators with the learned potential PET-MAD (94 atoms): 458 s on 16 vCPUs (AMD EPYC).", "r²SCAN+rVV10 single point on a slab in our DFT code, with a search for lower electronic states, 2 runs (80 to 94 atoms): 241 to 275 s each on 16 vCPUs (AMD EPYC).", "optB88-vdW single point on a slab in our DFT code, with a search for lower electronic states, 2 runs (80 to 94 atoms): 75 to 198 s each on 16 vCPUs (AMD EPYC, Intel Xeon).", "RPBE single point on a slab in our DFT code, with a search for lower electronic states, 2 runs (80 to 94 atoms): 46 to 65 s each on 16 vCPUs (AMD EPYC).", "rev-vdW-DF2 force constants of an adsorbate by finite differences in our DFT code, 3 runs (94 atoms): 475 to 623 s each on 16 vCPUs (AMD EPYC)."]}